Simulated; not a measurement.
{"formula": "Pd", "space_group": "Fm-3m", "property": "the elastic constants, and the bulk, shear and Young's moduli", "method": {"name": "small strains, starting from the crystal as relaxed in r²SCAN+rVV10", "program": "our DFT code", "run_in": "r²SCAN+rVV10", "as_run": ["Our DFT code strained the relaxed crystal, in r²SCAN+rVV10."], "in_general": "The cell is strained slightly along each independent direction, its atoms are relaxed, and the elastic constants are read from the stresses, in the ground state's own method and magnetic order. The moduli are Hill's means for a dense polycrystal at 0 K. They say how a perfect crystal gives at first, and nothing of when it yields or breaks. Our DFT code, VASP or ABINIT gives the forces and stresses, and our own scripts fit the constants to them. Outside our DFT code they also relax the atoms, and they correct VASP's stress for its cutoff."}, "notes": ["Our DFT code strained the relaxed crystal, in r²SCAN+rVV10."], "values": {"bulk_modulus_in_GPa": 196, "shear_modulus_in_GPa": 62, "Young's_modulus_in_GPa": 169}, "structure": {"cell": {"a": 3.894}, "sites": [["Pd", "4a", 0, 0, 0]], "relaxed_in": "r²SCAN+rVV10", "starting_structure": "a measured one from the Crystallography Open Database"}, "notes_on_the_results": {"notes": ["Elastic constants in GPa (atoms relaxed under strains of about 2%): C₁₁ = 250, C₁₂ = 169, C₄₄ = 83.2.", "A polycrystal, by Hill's mean: bulk modulus 196 GPa, shear modulus 62.3 GPa, Young's modulus 169 GPa, Poisson's ratio 0.36."]}, "run_times": {"this_calculation": ["Our DFT code, r²SCAN+rVV10 relaxation in a fixed cell for the elastic constants, 2 runs (1 atom, 30×30×30 k-mesh, spin-polarised, 1 step): 26 to 35 s each on 16 vCPUs (AMD EPYC).", "Our DFT code, r²SCAN+rVV10 relaxation in a fixed cell for the elastic constants (1 atom, 30×30×30 k-mesh, spin-polarised, 1 step): 14 s on 4 vCPUs (AMD EPYC).", "Together these used 17 vCPU-minutes."]}}